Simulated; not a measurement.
{"formula": "Li2MgTeSe4", "space_group": "Imma", "property": "orbital make-up of the electronic states", "method": {"name": "r²SCAN, with Löwdin's projections of the states", "program": "our DFT code", "known_error": "In our tests on 61 crystals, our DFT code and VASP agreed within 0.05 eV on a centre and 1 point on a share nine times in ten, but another choice of orbitals often changes a share by 10 to 60% of itself, and typically moves a centre by 0.1 eV, or by 0.3 for an early metal's d and 0.7 for a metal's p."}, "notes": ["Our DFT code projects the states on free atoms' orbitals, made orthogonal by Löwdin's method, and our own script averages over energy, so counts and shares are approximate.", "A shell's centre is the mean energy of the middle 80% of its filled states, over all its element's atoms, and its marks are the means around their 10% and 90% points. Its count includes its share of the bonds, so a formally empty shell has one too.", "Energies are from the valence-band top, and states are counted down to −17 eV. A shell may have gaps between its marks, so its centre is a mean and needn't be a level. Weight in a distant band can pull a mark far out, and the centre too.", "The shares of the highest filled and the lowest empty state are means over any states that are degenerate with them. Those within 0.3 eV can differ, since a flatter band nearby can outweigh that state.", "The rest of the states lies in shells that aren't named, such as most elements' outer s, or in no orbital, as between the atoms. Most metals' empty p shells aren't projected on, so their neighbours' counts and shares take in part of that weight.", "These states are calculated without spin–orbit coupling, which would split Se 4p and Te 5p."], "caution": "The crystal's structure or ground state is in some doubt; see the notes after the results.", "structure": {"cell": {"a": 7.87, "b": 7.89, "c": 11.129}, "sites": [["Li", "4a", 0, 0, 0], ["Li", "4c", 0.25, 0.25, 0.25], ["Mg", "4d", 0.25, 0.25, 0.75], ["Te", "4b", 0, 0, 0.5], ["Se", "8h", 0, 0.0074, 0.7499], ["Se", "8i", 0.2472, 0.25, -0.0008]], "relaxed_in": "r²SCAN", "starting_structure": "a calculated one from the Alexandria database"}, "values": {"filled_shells": {"Te 5s": {"electrons_per_atom": 2.0, "centre_eV": -11.57, "lower_mark_eV": -14.8, "upper_mark_eV": -3.0}, "Te 5p": {"electrons_per_atom": 3.1, "centre_eV": null, "lower_mark_eV": null, "upper_mark_eV": -3.2}, "Se 4p": {"electrons_per_atom": 4.9, "centre_eV": -2.29, "lower_mark_eV": -4.9, "upper_mark_eV": -0.7}}, "shares_within_0.3_eV_of_the_valence_band_top_percent": {"Se 4p": 87, "Te 5s": 10, "Te 5p": 1, "the rest": 2}, "shares_within_0.3_eV_of_the_conduction_band_bottom_percent": {"Te 5p": 48, "Se 4p": 29, "the rest": 23}, "shares_of_the_highest_filled_state_percent": {"Se 4p": 87, "Te 5s": 12, "the rest": 1}, "shares_of_the_lowest_empty_state_percent": {"Te 5p": 52, "Se 4p": 21, "the rest": 27}}, "ground_state": {"method": "r²SCAN", "program": "our DFT code", "energy_above_hull_meV_per_atom": 40, "magnetic_order": "none"}, "notes_on_the_results": {"notes": ["Part of Te 5p lies far down, among the s bands, which pull its lower mark down to −10.7 eV, and can pull its centre too, which comes out at −5.13 eV, so neither is given as a value.", "The remaining notes are on the crystal's structure and ground state.", "Without spin–orbit coupling, a narrow gap in r²SCAN of a compound of Sb, Te, Hg or Tl can be too wide as well as too narrow."]}, "run_times": {"this_property": ["Our DFT code, r²SCAN single point with density of states (16 atoms, 5×5×5 k-mesh, 9×9×9 k-mesh for the density of states): 51 s on 16 vCPUs (Intel Xeon)."]}}